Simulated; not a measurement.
{"material": "amorphous Ga₀.₈Ti₀.₂O₁.₆ on 4H-SiC", "family": "amorphous insulators on GaN and silicon carbide", "design": {"channel": "4H-SiC", "host": "Ga", "guest": "Ti", "share": 0.2, "nitrogen": 0}, "what": "one periodic stack of amorphous Ga₀.₈Ti₀.₂O₁.₆ and 4H-SiC(0001), with two interfaces", "formula": "Ga32Ti8C120H24O76Si120", "method": "Quenched from the melt with the learned potential PET-MAD, and partly relaxed in r²SCAN with the channel's inner planes held. The barriers use this stack's line-up, HSE06 edges for the channel, and dielectric-dependent PBE0 edges for the vibrating glass. The channel is two mirrored halves, whose backs are capped with hydrogen and face each other across a gap.", "check_against_measurements": {"summary": "Barriers for holes were compared with 18 photoemission values from three groups, mostly of simple oxides on GaN. A change of insulator within one group's values was 0.63 eV off, against 1.03 eV for predicting no change, but among the metal oxides alone it was hardly better than predicting no change. Barriers for electrons failed the same check (1.6 eV off, no better than no change), and oxynitrides, the interface's own dipole and the other properties are unchecked.", "properties": {"barrier for holes": {"bar": "missed, with an error in a change of 0.63 eV, where 0.5 was allowed and predicting no change gives 1.03", "least_change_taken_as_resolved": "0.65 eV"}}, "failed": {"barrier for electrons": "an error in a change of 1.63 eV, against a bar of 0.50 and 1.60 for predicting no change"}}, "known_limit": "Against 12 measured cases on GaN and SiC, ten of this method's conduction edges were within about 0.8 eV, as often high as low. MgO's was about 3 eV too low, and that of an oxide of Al and Ti 1.5 eV too high. So a change in the barrier for electrons between insulators was no better than predicting none.", "caveats": ["By our own rule, a cell is partly crystallised if its cations' strongest Bragg peak is over half a perfect crystal's. Glassy ones have 0.15 to 0.4 of it, and some lie between.", "The hybrid's gaps of these glasses can miss those of real films by about 2 eV either way. Silica's is 9.9 eV against a measured 8.9 (Afanas'ev and Stesmans, 2000), and MgO's barriers on GaN are 2.3 eV for holes and 0.1 for electrons, against a measured 1.2 and 2.8 (Supardan and colleagues, 2019)."], "quench_ps": 14.7, "partly_crystallised": false, "strongest_bragg_peak_of_the_cations": 0.392, "barriers_ev": {"electrons": -0.345, "holes": 2.219}, "r2scan_gap_at_one_k_point_ev": 2.181, "largest_force_left_ev_angstrom": 0.329, "structure_from_learned_potential": {"lattice_angstrom": [[9.228, 5.328, 0.0], [-9.228, 5.328, 0.0], [0.0, 0.0, 45.04]], "sites_fractional": [["Si", 1.0, 0.5042, 0.6073], ["Si", 0.1683, 0.8392, 0.6074], ["Si", 0.9987, 0.0043, 0.609], ["Si", 0.1672, 0.3359, 0.6079], ["Si", 0.3322, 0.6693, 0.6092], ["Si", 0.3337, 0.1683, 0.6091], ["Si", 0.496, 0.502, 0.6103], ["Si", 0.6651, 0.8345, 0.6088], ["Si", 0.5, 0.0082, 0.6096], ["Si", 0.6703, 0.3376, 0.6084], ["Si", 0.8352, 0.6723, 0.6094], ["Si", 0.8325, 0.1692, 0.6061], ["C", 0.1674, 0.6701, 0.5945], ["C", 0.3337, 0.0039, 0.5941], ["C", 0.1667, 0.1686, 0.5949], ["C", 0.3326, 0.5031, 0.5945], ["C", 0.4992, 0.8373, 0.5959], ["C", 0.5011, 0.337, 0.5958], ["C", 0.6654, 0.6671, 0.5957], ["C", 0.8315, 0.0009, 0.5944], ["C", 0.6671, 0.1704, 0.5937], ["C", 0.8342, 0.5056, 0.5945], ["C", 0.9996, 0.838, 0.5946], ["C", 0.001, 0.3368, 0.5939], ["Si", 0.167, 0.6671, 0.5525], ["Si", 0.3335, 0.0009, 0.5525], ["Si", 0.1667, 0.1666, 0.5528], ["Si", 0.3334, 0.5006, 0.5527], ["Si", 0.4997, 0.8341, 0.5532], ["Si", 0.5002, 0.3342, 0.5532], ["Si", 0.6662, 0.6662, 0.5532], ["Si", 0.8328, 0.9997, 0.5525], ["Si", 0.6663, 0.167, 0.5523], ["Si", 0.8332, 0.5012, 0.5525], ["Si", 0.9997, 0.8342, 0.5527], ["Si", 0.0004, 0.3341, 0.5522], ["C", 0.1667, 0.5, 0.5387], ["C", 0.3333, 0.8333, 0.5387], ["C", 0.1667, 1.0, 0.5387], ["C", 0.3333, 0.3333, 0.5387], ["C", 0.5, 0.6667, 0.5387], ["C", 0.5, 0.1667, 0.5387], ["C", 0.6667, 0.5, 0.5387], ["C", 0.8333, 0.8333, 0.5387], ["C", 0.6667, 1.0, 0.5387], ["C", 0.8333, 0.3333, 0.5387], ["C", 0.0, 0.6667, 0.5387], ["C", 0.0, 0.1667, 0.5387], ["Si", 0.1667, 0.5, 0.4966], ["Si", 0.3333, 0.8333, 0.4966], ["Si", 0.1667, 1.0, 0.4966], ["Si", 0.3333, 0.3333, 0.4966], ["Si", 0.5, 0.6667, 0.4966], ["Si", 0.5, 0.1667, 0.4966], ["Si", 0.6667, 0.5, 0.4966], ["Si", 0.8333, 0.8333, 0.4966], ["Si", 0.6667, 1.0, 0.4966], ["Si", 0.8333, 0.3333, 0.4966], ["Si", 0.0, 0.6667, 0.4966], ["Si", 0.0, 0.1667, 0.4966], ["C", 0.1667, 0.6667, 0.4826], ["C", 0.3333, 0.0, 0.4826], ["C", 0.1667, 0.1667, 0.4826], ["C", 0.3333, 0.5, 0.4826], ["C", 0.5, 0.8333, 0.4826], ["C", 0.5, 0.3333, 0.4826], ["C", 0.6667, 0.6667, 0.4826], ["C", 0.8333, 0.0, 0.4826], ["C", 0.6667, 0.1667, 0.4826], ["C", 0.8333, 0.5, 0.4826], ["C", 0.0, 0.8333, 0.4826], ["C", 0.0, 0.3333, 0.4826], ["Si", 0.1667, 0.6667, 0.4407], ["Si", 0.3333, 0.0, 0.4407], ["Si", 0.1667, 0.1667, 0.4407], ["Si", 0.3333, 0.5, 0.4407], ["Si", 0.5, 0.8333, 0.4407], ["Si", 0.5, 0.3333, 0.4407], ["Si", 0.6667, 0.6667, 0.4407], ["Si", 0.8333, 0.0, 0.4407], ["Si", 0.6667, 0.1667, 0.4407], ["Si", 0.8333, 0.5, 0.4407], ["Si", 0.0, 0.8333, 0.4407], ["Si", 0.0, 0.3333, 0.4407], ["C", 1.0, 0.5, 0.4269], ["C", 0.1667, 0.8333, 0.4269], ["C", 0.0, 0.0, 0.4269], ["C", 0.1667, 0.3333, 0.4269], ["C", 0.3333, 0.6667, 0.4269], ["C", 0.3333, 0.1667, 0.4269], ["C", 0.5, 0.5, 0.4269], ["C", 0.6667, 0.8333, 0.4269], ["C", 0.5, 1.0, 0.4269], ["C", 0.6667, 0.3333, 0.4269], ["C", 0.8333, 0.6667, 0.4269], ["C", 0.8333, 0.1667, 0.4269], ["Si", 1.0, 0.5, 0.3848], ["Si", 0.1667, 0.8333, 0.3848], ["Si", 0.0, 0.0, 0.3848], ["Si", 0.1667, 0.3333, 0.3848], ["Si", 0.3333, 0.6667, 0.3848], ["Si", 0.3333, 0.1667, 0.3848], ["Si", 0.5, 0.5, 0.3848], ["Si", 0.6667, 0.8333, 0.3848], ["Si", 0.5, 1.0, 0.3848], ["Si", 0.6667, 0.3333, 0.3848], ["Si", 0.8333, 0.6667, 0.3848], ["Si", 0.8333, 0.1667, 0.3848], ["C", 0.1667, 0.6667, 0.3708], ["C", 0.3333, 0.0, 0.3708], ["C", 0.1667, 0.1667, 0.3708], ["C", 0.3333, 0.5, 0.3708], ["C", 0.5, 0.8333, 0.3708], ["C", 0.5, 0.3333, 0.3708], ["C", 0.6667, 0.6667, 0.3708], ["C", 0.8333, 0.0, 0.3708], ["C", 0.6667, 0.1667, 0.3708], ["C", 0.8333, 0.5, 0.3708], ["C", 0.0, 0.8333, 0.3708], ["C", 0.0, 0.3333, 0.3708], ["H", 0.1667, 0.6667, 0.3471], ["H", 0.3333, 0.0, 0.3471], ["H", 0.1667, 0.1667, 0.3471], ["H", 0.3333, 0.5, 0.3471], ["H", 0.5, 0.8333, 0.3471], ["H", 0.5, 0.3333, 0.3471], ["H", 0.6667, 0.6667, 0.3471], ["H", 0.8333, 0.0, 0.3471], ["H", 0.6667, 0.1667, 0.3471], ["H", 0.8333, 0.5, 0.3471], ["H", 0.0, 0.8333, 0.3471], ["H", 0.0, 0.3333, 0.3471], ["Si", 0.0009, 0.5057, 0.0005], ["Si", 0.1684, 0.8388, 0.9999], ["Si", 0.9988, 0.0046, 0.9989], ["Si", 0.1686, 0.3388, 0.0008], ["Si", 0.3329, 0.6729, 0.0012], ["Si", 0.3345, 0.1703, 0.9996], ["Si", 0.4965, 0.5016, 0.999], ["Si", 0.6669, 0.8362, 0.0006], ["Si", 0.5021, 0.0062, 0.999], ["Si", 0.6689, 0.3382, 0.0008], ["Si", 0.8311, 0.6653, 0.9983], ["Si", 0.8303, 0.1683, 0.0006], ["C", 0.1666, 0.6715, 0.0145], ["C", 0.3345, 0.0045, 0.0137], ["C", 0.1678, 0.1702, 0.0136], ["C", 0.3342, 0.505, 0.0139], ["C", 0.5002, 0.8384, 0.0139], ["C", 0.5004, 0.3374, 0.0132], ["C", 0.6645, 0.6664, 0.0131], ["C", 0.8334, 0.0034, 0.0143], ["C", 0.6669, 0.1707, 0.0141], ["C", 0.8338, 0.5022, 0.0145], ["C", 0.9986, 0.8362, 0.0123], ["C", 0.9997, 0.3359, 0.0136], ["Si", 0.1665, 0.6677, 0.0561], ["Si", 0.3335, 0.0007, 0.0556], ["Si", 0.1667, 0.1668, 0.0556], ["Si", 0.3339, 0.5009, 0.056], ["Si", 0.4999, 0.8345, 0.0558], ["Si", 0.5001, 0.3343, 0.0557], ["Si", 0.6662, 0.6661, 0.0554], ["Si", 0.8336, 0.0006, 0.0559], ["Si", 0.6667, 0.1672, 0.056], ["Si", 0.8334, 0.5004, 0.056], ["Si", 0.9995, 0.8338, 0.0551], ["Si", 0.9997, 0.3336, 0.0558], ["C", 0.1667, 0.5, 0.0698], ["C", 0.3333, 0.8333, 0.0698], ["C", 0.1667, 1.0, 0.0698], ["C", 0.3333, 0.3333, 0.0698], ["C", 0.5, 0.6667, 0.0698], ["C", 0.5, 0.1667, 0.0698], ["C", 0.6667, 0.5, 0.0698], ["C", 0.8333, 0.8333, 0.0698], ["C", 0.6667, 1.0, 0.0698], ["C", 0.8333, 0.3333, 0.0698], ["C", 0.0, 0.6667, 0.0698], ["C", 0.0, 0.1667, 0.0698], ["Si", 0.1667, 0.5, 0.1118], ["Si", 0.3333, 0.8333, 0.1118], ["Si", 0.1667, 1.0, 0.1118], ["Si", 0.3333, 0.3333, 0.1118], ["Si", 0.5, 0.6667, 0.1118], ["Si", 0.5, 0.1667, 0.1118], ["Si", 0.6667, 0.5, 0.1118], ["Si", 0.8333, 0.8333, 0.1118], ["Si", 0.6667, 1.0, 0.1118], ["Si", 0.8333, 0.3333, 0.1118], ["Si", 0.0, 0.6667, 0.1118], ["Si", 0.0, 0.1667, 0.1118], ["C", 0.1667, 0.6667, 0.1258], ["C", 0.3333, 0.0, 0.1258], ["C", 0.1667, 0.1667, 0.1258], ["C", 0.3333, 0.5, 0.1258], ["C", 0.5, 0.8333, 0.1258], ["C", 0.5, 0.3333, 0.1258], ["C", 0.6667, 0.6667, 0.1258], ["C", 0.8333, 0.0, 0.1258], ["C", 0.6667, 0.1667, 0.1258], ["C", 0.8333, 0.5, 0.1258], ["C", 0.0, 0.8333, 0.1258], ["C", 0.0, 0.3333, 0.1258], ["Si", 0.1667, 0.6667, 0.1677], ["Si", 0.3333, 0.0, 0.1677], ["Si", 0.1667, 0.1667, 0.1677], ["Si", 0.3333, 0.5, 0.1677], ["Si", 0.5, 0.8333, 0.1677], ["Si", 0.5, 0.3333, 0.1677], ["Si", 0.6667, 0.6667, 0.1677], ["Si", 0.8333, 0.0, 0.1677], ["Si", 0.6667, 0.1667, 0.1677], ["Si", 0.8333, 0.5, 0.1677], ["Si", 0.0, 0.8333, 0.1677], ["Si", 0.0, 0.3333, 0.1677], ["C", 1.0, 0.5, 0.1816], ["C", 0.1667, 0.8333, 0.1816], ["C", 0.0, 0.0, 0.1816], ["C", 0.1667, 0.3333, 0.1816], ["C", 0.3333, 0.6667, 0.1816], ["C", 0.3333, 0.1667, 0.1816], ["C", 0.5, 0.5, 0.1816], ["C", 0.6667, 0.8333, 0.1816], ["C", 0.5, 1.0, 0.1816], ["C", 0.6667, 0.3333, 0.1816], ["C", 0.8333, 0.6667, 0.1816], ["C", 0.8333, 0.1667, 0.1816], ["Si", 1.0, 0.5, 0.2236], ["Si", 0.1667, 0.8333, 0.2236], ["Si", 0.0, 0.0, 0.2236], ["Si", 0.1667, 0.3333, 0.2236], ["Si", 0.3333, 0.6667, 0.2236], ["Si", 0.3333, 0.1667, 0.2236], ["Si", 0.5, 0.5, 0.2236], ["Si", 0.6667, 0.8333, 0.2236], ["Si", 0.5, 1.0, 0.2236], ["Si", 0.6667, 0.3333, 0.2236], ["Si", 0.8333, 0.6667, 0.2236], ["Si", 0.8333, 0.1667, 0.2236], ["C", 0.1667, 0.6667, 0.2376], ["C", 0.3333, 0.0, 0.2376], ["C", 0.1667, 0.1667, 0.2376], ["C", 0.3333, 0.5, 0.2376], ["C", 0.5, 0.8333, 0.2376], ["C", 0.5, 0.3333, 0.2376], ["C", 0.6667, 0.6667, 0.2376], ["C", 0.8333, 0.0, 0.2376], ["C", 0.6667, 0.1667, 0.2376], ["C", 0.8333, 0.5, 0.2376], ["C", 0.0, 0.8333, 0.2376], ["C", 0.0, 0.3333, 0.2376], ["H", 0.1667, 0.6667, 0.2614], ["H", 0.3333, 0.0, 0.2614], ["H", 0.1667, 0.1667, 0.2614], ["H", 0.3333, 0.5, 0.2614], ["H", 0.5, 0.8333, 0.2614], ["H", 0.5, 0.3333, 0.2614], ["H", 0.6667, 0.6667, 0.2614], ["H", 0.8333, 0.0, 0.2614], ["H", 0.6667, 0.1667, 0.2614], ["H", 0.8333, 0.5, 0.2614], ["H", 0.0, 0.8333, 0.2614], ["H", 0.0, 0.3333, 0.2614], ["Ga", 0.453, 0.8264, 0.898], ["Ga", 0.6408, 0.6943, 0.7349], ["O", 0.6638, 0.8349, 0.9654], ["Ga", 0.1579, 0.2318, 0.7363], ["O", 0.6543, 0.7003, 0.6943], ["Ti", 0.6684, 0.621, 0.8814], ["O", 0.9958, 0.5058, 0.644], ["O", 0.495, 0.168, 0.9194], ["Ti", 0.0285, 0.7338, 0.6702], ["Ti", 0.6975, 0.0299, 0.7099], ["O", 0.328, 0.6635, 0.6461], ["O", 0.3257, 0.5578, 0.696], ["O", 0.6338, 0.9828, 0.911], ["O", 0.4751, 0.5024, 0.6466], ["O", 0.4973, 0.5056, 0.8572], ["O", 0.5507, 0.8802, 0.6949], ["Ga", 0.9862, 0.6454, 0.8763], ["O", 0.8423, 0.1801, 0.6429], ["O", 0.8559, 0.0253, 0.6917], ["O", 0.1907, 0.5222, 0.9176], ["Ga", 0.662, 0.1498, 0.934], ["O", 0.4843, 0.7141, 0.7484], ["O", 0.6752, 0.0112, 0.7501], ["O", 0.1278, 0.6773, 0.808], ["Ga", 0.1618, 0.6746, 0.9396], ["O", 0.8504, 0.5045, 0.7776], ["O", 0.1862, 0.8456, 0.9634], ["O", 0.9961, 0.6372, 0.9163], ["O", 0.031, 0.3632, 0.7942], ["O", 0.574, 0.8274, 0.8063], ["Ga", 0.5162, 0.8771, 0.7712], ["O", 0.1887, 0.0732, 0.7445], ["Ga", 0.7573, 0.8716, 0.8202], ["Ti", 0.3121, 0.0111, 0.9335], ["Ga", 0.3013, 0.5721, 0.7368], ["O", 0.0366, 0.7842, 0.7609], ["O", 0.6712, 0.3433, 0.9634], ["O", 0.8282, 0.8422, 0.9059], ["O", 0.2782, 0.4036, 0.7567], ["O", 0.1616, 0.6009, 0.7499], ["Ga", 0.3728, 0.0757, 0.7424], ["O", 0.829, 0.1689, 0.9633], ["O", 0.1664, 0.8401, 0.6436], ["O", 0.9849, 0.0095, 0.6456], ["O", 0.389, 0.7543, 0.8609], ["Ti", 0.6565, 0.3272, 0.7829], ["O", 0.1698, 0.3451, 0.964], ["Ga", 0.4222, 0.3164, 0.8393], ["O", 0.733, 0.2132, 0.7909], ["Ti", 0.4859, 0.1518, 0.6765], ["O", 0.8211, 0.645, 0.963], ["O", 0.6492, 0.5632, 0.7599], ["O", 0.1678, 0.3319, 0.6446], ["O", 0.6681, 0.7815, 0.8561], ["Ga", 0.2209, 0.4057, 0.7964], ["O", 0.1714, 0.0117, 0.9121], ["O", 0.8528, 0.6899, 0.6463], ["Ga", 0.6887, 0.8514, 0.9269], ["Ga", 0.8202, 0.8482, 0.6721], ["Ga", 0.4831, 0.6742, 0.8387], ["O", 0.6893, 0.1945, 0.6936], ["O", 0.005, 0.1923, 0.9076], ["Ti", 0.8303, 0.6755, 0.775], ["O", 0.4994, 0.0339, 0.6447], ["O", 0.3467, 0.1761, 0.9627], ["O", 0.0959, 0.647, 0.6919], ["O", 0.3382, 0.1741, 0.6454], ["O", 0.9821, 0.8467, 0.6947], ["O", 0.9022, 0.0565, 0.8085], ["O", 0.0037, 0.5219, 0.9643], ["O", 0.0463, 0.0102, 0.8586], ["O", 0.5642, 0.347, 0.8136], ["Ga", 0.0032, 0.0101, 0.8981], ["O", 0.6938, 0.3389, 0.6445], ["Ga", 0.0158, 0.9062, 0.7342], ["O", 0.3665, 0.16, 0.8624], ["O", 0.6631, 0.8236, 0.6452], ["Ga", 0.1857, 0.8489, 0.7881], ["Ga", 0.3543, 0.5468, 0.9396], ["O", 0.1858, 0.2371, 0.6953], ["Ga", 0.214, 0.9858, 0.8558], ["O", 0.5249, 0.2397, 0.7544], ["Ga", 0.0053, 0.1888, 0.9482], ["Ga", 0.4962, 0.7038, 0.6735], ["Ga", 0.8763, 0.178, 0.7792], ["Ga", 0.1621, 0.5325, 0.6734], ["O", 0.8289, 0.8301, 0.7481], ["O", 0.1817, 0.9849, 0.8127], ["O", 0.3667, 0.9276, 0.7692], ["Ga", 0.3507, 0.3329, 0.6696], ["O", 0.2391, 0.271, 0.8185], ["O", 0.311, 0.8435, 0.9169], ["O", 0.0401, 0.5037, 0.8656], ["O", 0.8267, 0.3343, 0.9171], ["O", 0.8116, 0.6153, 0.8647], ["Ti", 0.8315, 0.313, 0.6667], ["Ga", 0.0333, 0.5275, 0.7796], ["Ga", 0.081, 0.0844, 0.8199], ["O", 0.5048, 0.6869, 0.9134], ["O", 0.9979, 0.0245, 0.9628], ["Ga", 0.0203, 0.1795, 0.6714], ["O", 0.5112, 0.025, 0.9631], ["O", 0.3796, 0.0243, 0.7042], ["Ga", 0.2033, 0.6491, 0.8433], ["O", 0.3032, 0.5656, 0.8205], ["O", 0.4859, 0.3091, 0.6904], ["O", 0.3212, 0.6679, 0.9646], ["O", 0.0012, 0.3479, 0.6861], ["O", 0.6458, 0.4906, 0.9142], ["Ga", 0.01, 0.388, 0.9005], ["O", 0.1551, 0.7944, 0.8614], ["Ga", 0.8328, 0.508, 0.9386], ["O", 0.4683, 0.4791, 0.9612], ["O", 0.9715, 0.1677, 0.7464], ["O", 0.8306, 0.7573, 0.8089], ["Ga", 0.5169, 0.3377, 0.9396]]}, "structure_after_r2scan": {"lattice_angstrom": [[9.228, 5.328, 0.0], [-9.228, 5.328, 0.0], [0.0, 0.0, 45.04]], "sites_fractional": [["Si", 0.9984, 0.5006, 0.6073], ["Si", 0.1674, 0.8366, 0.6078], ["Si", 0.9966, 0.0008, 0.6095], ["Si", 0.1661, 0.3319, 0.6082], ["Si", 0.3294, 0.6637, 0.6091], ["Si", 0.3335, 0.166, 0.609], ["Si", 0.4961, 0.4985, 0.6093], ["Si", 0.6645, 0.8303, 0.6085], ["Si", 0.4997, 0.0046, 0.6097], ["Si", 0.6677, 0.334, 0.6084], ["Si", 0.8359, 0.6691, 0.6095], ["Si", 0.8317, 0.1665, 0.606], ["C", 0.1658, 0.6675, 0.5948], ["C", 0.3333, 0.001, 0.5944], ["C", 0.1653, 0.1651, 0.5952], ["C", 0.3316, 0.4992, 0.5943], ["C", 0.4977, 0.8334, 0.5962], ["C", 0.5001, 0.334, 0.5953], ["C", 0.6659, 0.664, 0.5954], ["C", 0.8305, 0.9984, 0.5945], ["C", 0.6662, 0.1678, 0.5938], ["C", 0.8327, 0.5018, 0.5947], ["C", 0.9994, 0.8358, 0.5949], ["C", 0.0007, 0.3342, 0.5941], ["Si", 0.1667, 0.6668, 0.5526], ["Si", 0.3333, 0.0003, 0.5527], ["Si", 0.1663, 0.1659, 0.5529], ["Si", 0.333, 0.4997, 0.5526], ["Si", 0.4994, 0.8334, 0.5533], ["Si", 0.5002, 0.3337, 0.553], ["Si", 0.6665, 0.6655, 0.553], ["Si", 0.8327, 0.9993, 0.5525], ["Si", 0.6661, 0.1666, 0.5523], ["Si", 0.8329, 0.5005, 0.5526], ["Si", 0.9998, 0.8341, 0.5528], ["Si", 0.0006, 0.3338, 0.5522], ["C", 0.1667, 0.5, 0.5387], ["C", 0.3333, 0.8333, 0.5387], ["C", 0.1667, 1.0, 0.5387], ["C", 0.3333, 0.3333, 0.5387], ["C", 0.5, 0.6667, 0.5387], ["C", 0.5, 0.1667, 0.5387], ["C", 0.6667, 0.5, 0.5387], ["C", 0.8333, 0.8333, 0.5387], ["C", 0.6667, 1.0, 0.5387], ["C", 0.8333, 0.3333, 0.5387], ["C", 0.0, 0.6667, 0.5387], ["C", 0.0, 0.1667, 0.5387], ["Si", 0.1667, 0.5, 0.4966], ["Si", 0.3333, 0.8333, 0.4966], ["Si", 0.1667, 1.0, 0.4966], ["Si", 0.3333, 0.3333, 0.4966], ["Si", 0.5, 0.6667, 0.4966], ["Si", 0.5, 0.1667, 0.4966], ["Si", 0.6667, 0.5, 0.4966], ["Si", 0.8333, 0.8333, 0.4966], ["Si", 0.6667, 1.0, 0.4966], ["Si", 0.8333, 0.3333, 0.4966], ["Si", 0.0, 0.6667, 0.4966], ["Si", 0.0, 0.1667, 0.4966], ["C", 0.1667, 0.6667, 0.4826], ["C", 0.3333, 0.0, 0.4826], ["C", 0.1667, 0.1667, 0.4826], ["C", 0.3333, 0.5, 0.4826], ["C", 0.5, 0.8333, 0.4826], ["C", 0.5, 0.3333, 0.4826], ["C", 0.6667, 0.6667, 0.4826], ["C", 0.8333, 0.0, 0.4826], ["C", 0.6667, 0.1667, 0.4826], ["C", 0.8333, 0.5, 0.4826], ["C", 0.0, 0.8333, 0.4826], ["C", 0.0, 0.3333, 0.4826], ["Si", 0.1667, 0.6667, 0.4407], ["Si", 0.3333, 0.0, 0.4407], ["Si", 0.1667, 0.1667, 0.4407], ["Si", 0.3333, 0.5, 0.4407], ["Si", 0.5, 0.8333, 0.4407], ["Si", 0.5, 0.3333, 0.4407], ["Si", 0.6667, 0.6667, 0.4407], ["Si", 0.8333, 0.0, 0.4407], ["Si", 0.6667, 0.1667, 0.4407], ["Si", 0.8333, 0.5, 0.4407], ["Si", 0.0, 0.8333, 0.4407], ["Si", 0.0, 0.3333, 0.4407], ["C", 1.0, 0.5, 0.4269], ["C", 0.1667, 0.8333, 0.4269], ["C", 0.0, 0.0, 0.4269], ["C", 0.1667, 0.3333, 0.4269], ["C", 0.3333, 0.6667, 0.4269], ["C", 0.3333, 0.1667, 0.4269], ["C", 0.5, 0.5, 0.4269], ["C", 0.6667, 0.8333, 0.4269], ["C", 0.5, 1.0, 0.4269], ["C", 0.6667, 0.3333, 0.4269], ["C", 0.8333, 0.6667, 0.4269], ["C", 0.8333, 0.1667, 0.4269], ["Si", 1.0, 0.5, 0.3848], ["Si", 0.1667, 0.8333, 0.3848], ["Si", 0.0, 0.0, 0.3848], ["Si", 0.1667, 0.3333, 0.3848], ["Si", 0.3333, 0.6667, 0.3848], ["Si", 0.3333, 0.1667, 0.3848], ["Si", 0.5, 0.5, 0.3848], ["Si", 0.6667, 0.8333, 0.3848], ["Si", 0.5, 1.0, 0.3848], ["Si", 0.6667, 0.3333, 0.3848], ["Si", 0.8333, 0.6667, 0.3848], ["Si", 0.8333, 0.1667, 0.3848], ["C", 0.1667, 0.6667, 0.3708], ["C", 0.3333, 0.0, 0.3708], ["C", 0.1667, 0.1667, 0.3708], ["C", 0.3333, 0.5, 0.3708], ["C", 0.5, 0.8333, 0.3708], ["C", 0.5, 0.3333, 0.3708], ["C", 0.6667, 0.6667, 0.3708], ["C", 0.8333, 0.0, 0.3708], ["C", 0.6667, 0.1667, 0.3708], ["C", 0.8333, 0.5, 0.3708], ["C", 0.0, 0.8333, 0.3708], ["C", 0.0, 0.3333, 0.3708], ["H", 0.1667, 0.6667, 0.3471], ["H", 0.3333, 0.0, 0.3471], ["H", 0.1667, 0.1667, 0.3471], ["H", 0.3333, 0.5, 0.3471], ["H", 0.5, 0.8333, 0.3471], ["H", 0.5, 0.3333, 0.3471], ["H", 0.6667, 0.6667, 0.3471], ["H", 0.8333, 0.0, 0.3471], ["H", 0.6667, 0.1667, 0.3471], ["H", 0.8333, 0.5, 0.3471], ["H", 0.0, 0.8333, 0.3471], ["H", 0.0, 0.3333, 0.3471], ["Si", 0.0001, 0.5014, 0.0006], ["Si", 0.1687, 0.8336, 0.9996], ["Si", 0.9993, 0.999, 0.9996], ["Si", 0.168, 0.3341, 0.0008], ["Si", 0.3319, 0.6676, 0.0008], ["Si", 0.3346, 0.1659, 0.9998], ["Si", 0.4965, 0.4971, 0.9991], ["Si", 0.6667, 0.8316, 0.9996], ["Si", 0.5021, 0.0014, 0.9988], ["Si", 0.6697, 0.3345, 0.0013], ["Si", 0.8316, 0.6627, 0.9986], ["Si", 0.8307, 0.1635, 0.0004], ["C", 0.1666, 0.6672, 0.0144], ["C", 0.3345, 0.0001, 0.0135], ["C", 0.1681, 0.1666, 0.0136], ["C", 0.3338, 0.5009, 0.0138], ["C", 0.5001, 0.8339, 0.0133], ["C", 0.5007, 0.3335, 0.0134], ["C", 0.6646, 0.6634, 0.0129], ["C", 0.8328, 0.9985, 0.0141], ["C", 0.667, 0.1665, 0.0139], ["C", 0.834, 0.4994, 0.0147], ["C", 0.9997, 0.8321, 0.0125], ["C", 0.9994, 0.3323, 0.0135], ["Si", 0.1665, 0.667, 0.056], ["Si", 0.3334, 0.9998, 0.0556], ["Si", 0.1669, 0.1663, 0.0557], ["Si", 0.3338, 0.5003, 0.0559], ["Si", 0.4999, 0.8337, 0.0555], ["Si", 0.5001, 0.3337, 0.0558], ["Si", 0.666, 0.6657, 0.0553], ["Si", 0.8331, 0.9995, 0.0558], ["Si", 0.6667, 0.1663, 0.0559], ["Si", 0.8335, 0.5, 0.0561], ["Si", 0.9998, 0.833, 0.0552], ["Si", 0.9996, 0.3329, 0.0558], ["C", 0.1667, 0.5, 0.0698], ["C", 0.3333, 0.8333, 0.0698], ["C", 0.1667, 1.0, 0.0698], ["C", 0.3333, 0.3333, 0.0698], ["C", 0.5, 0.6667, 0.0698], ["C", 0.5, 0.1667, 0.0698], ["C", 0.6667, 0.5, 0.0698], ["C", 0.8333, 0.8333, 0.0698], ["C", 0.6667, 1.0, 0.0698], ["C", 0.8333, 0.3333, 0.0698], ["C", 0.0, 0.6667, 0.0698], ["C", 0.0, 0.1667, 0.0698], ["Si", 0.1667, 0.5, 0.1118], ["Si", 0.3333, 0.8333, 0.1118], ["Si", 0.1667, 1.0, 0.1118], ["Si", 0.3333, 0.3333, 0.1118], ["Si", 0.5, 0.6667, 0.1118], ["Si", 0.5, 0.1667, 0.1118], ["Si", 0.6667, 0.5, 0.1118], ["Si", 0.8333, 0.8333, 0.1118], ["Si", 0.6667, 1.0, 0.1118], ["Si", 0.8333, 0.3333, 0.1118], ["Si", 0.0, 0.6667, 0.1118], ["Si", 0.0, 0.1667, 0.1118], ["C", 0.1667, 0.6667, 0.1258], ["C", 0.3333, 0.0, 0.1258], ["C", 0.1667, 0.1667, 0.1258], ["C", 0.3333, 0.5, 0.1258], ["C", 0.5, 0.8333, 0.1258], ["C", 0.5, 0.3333, 0.1258], ["C", 0.6667, 0.6667, 0.1258], ["C", 0.8333, 0.0, 0.1258], ["C", 0.6667, 0.1667, 0.1258], ["C", 0.8333, 0.5, 0.1258], ["C", 0.0, 0.8333, 0.1258], ["C", 0.0, 0.3333, 0.1258], ["Si", 0.1667, 0.6667, 0.1677], ["Si", 0.3333, 0.0, 0.1677], ["Si", 0.1667, 0.1667, 0.1677], ["Si", 0.3333, 0.5, 0.1677], ["Si", 0.5, 0.8333, 0.1677], ["Si", 0.5, 0.3333, 0.1677], ["Si", 0.6667, 0.6667, 0.1677], ["Si", 0.8333, 0.0, 0.1677], ["Si", 0.6667, 0.1667, 0.1677], ["Si", 0.8333, 0.5, 0.1677], ["Si", 0.0, 0.8333, 0.1677], ["Si", 0.0, 0.3333, 0.1677], ["C", 1.0, 0.5, 0.1816], ["C", 0.1667, 0.8333, 0.1816], ["C", 0.0, 0.0, 0.1816], ["C", 0.1667, 0.3333, 0.1816], ["C", 0.3333, 0.6667, 0.1816], ["C", 0.3333, 0.1667, 0.1816], ["C", 0.5, 0.5, 0.1816], ["C", 0.6667, 0.8333, 0.1816], ["C", 0.5, 1.0, 0.1816], ["C", 0.6667, 0.3333, 0.1816], ["C", 0.8333, 0.6667, 0.1816], ["C", 0.8333, 0.1667, 0.1816], ["Si", 1.0, 0.5, 0.2236], ["Si", 0.1667, 0.8333, 0.2236], ["Si", 0.0, 0.0, 0.2236], ["Si", 0.1667, 0.3333, 0.2236], ["Si", 0.3333, 0.6667, 0.2236], ["Si", 0.3333, 0.1667, 0.2236], ["Si", 0.5, 0.5, 0.2236], ["Si", 0.6667, 0.8333, 0.2236], ["Si", 0.5, 1.0, 0.2236], ["Si", 0.6667, 0.3333, 0.2236], ["Si", 0.8333, 0.6667, 0.2236], ["Si", 0.8333, 0.1667, 0.2236], ["C", 0.1667, 0.6667, 0.2376], ["C", 0.3333, 0.0, 0.2376], ["C", 0.1667, 0.1667, 0.2376], ["C", 0.3333, 0.5, 0.2376], ["C", 0.5, 0.8333, 0.2376], ["C", 0.5, 0.3333, 0.2376], ["C", 0.6667, 0.6667, 0.2376], ["C", 0.8333, 0.0, 0.2376], ["C", 0.6667, 0.1667, 0.2376], ["C", 0.8333, 0.5, 0.2376], ["C", 0.0, 0.8333, 0.2376], ["C", 0.0, 0.3333, 0.2376], ["H", 0.1667, 0.6667, 0.2614], ["H", 0.3333, 0.0, 0.2614], ["H", 0.1667, 0.1667, 0.2614], ["H", 0.3333, 0.5, 0.2614], ["H", 0.5, 0.8333, 0.2614], ["H", 0.5, 0.3333, 0.2614], ["H", 0.6667, 0.6667, 0.2614], ["H", 0.8333, 0.0, 0.2614], ["H", 0.6667, 0.1667, 0.2614], ["H", 0.8333, 0.5, 0.2614], ["H", 0.0, 0.8333, 0.2614], ["H", 0.0, 0.3333, 0.2614], ["Ga", 0.4453, 0.8029, 0.8972], ["Ga", 0.6446, 0.6569, 0.7322], ["O", 0.6635, 0.8287, 0.9642], ["Ga", 0.1906, 0.1889, 0.7346], ["O", 0.6595, 0.6785, 0.6923], ["Ti", 0.6401, 0.5435, 0.8779], ["O", 0.9919, 0.4974, 0.6442], ["O", 0.498, 0.1571, 0.9194], ["Ti", 0.0305, 0.7321, 0.6714], ["Ti", 0.6348, 0.991, 0.7028], ["O", 0.3207, 0.6461, 0.6457], ["O", 0.3215, 0.5076, 0.693], ["O", 0.6257, 0.9596, 0.9098], ["O", 0.4765, 0.4952, 0.6461], ["O", 0.4813, 0.3985, 0.8625], ["O", 0.5097, 0.8186, 0.6915], ["Ga", 0.9617, 0.5812, 0.8755], ["O", 0.8405, 0.1771, 0.6428], ["O", 0.8219, 0.0096, 0.6905], ["O", 0.1836, 0.5048, 0.9174], ["Ga", 0.6624, 0.1315, 0.9321], ["O", 0.4823, 0.6617, 0.7477], ["O", 0.6478, 0.9705, 0.742], ["O", 0.1339, 0.6208, 0.8044], ["Ga", 0.1557, 0.6595, 0.9388], ["O", 0.8552, 0.443, 0.7754], ["O", 0.1879, 0.8351, 0.9631], ["O", 0.9874, 0.617, 0.9149], ["O", 0.049, 0.3057, 0.7919], ["O", 0.5853, 0.7983, 0.8025], ["Ga", 0.5169, 0.833, 0.7665], ["O", 0.2136, 0.0289, 0.7409], ["Ga", 0.7577, 0.8018, 0.8166], ["Ti", 0.3196, 0.9982, 0.9338], ["Ga", 0.304, 0.5195, 0.7341], ["O", 0.0281, 0.7455, 0.7584], ["O", 0.6741, 0.3397, 0.9641], ["O", 0.8342, 0.8425, 0.9042], ["O", 0.2921, 0.3593, 0.7561], ["O", 0.1528, 0.5346, 0.7453], ["Ga", 0.3884, 0.0292, 0.7413], ["O", 0.8306, 0.1586, 0.9631], ["O", 0.1649, 0.8382, 0.6443], ["O", 0.979, 0.0025, 0.6463], ["O", 0.3807, 0.7313, 0.8587], ["Ti", 0.6754, 0.2602, 0.7845], ["O", 0.1677, 0.3355, 0.9637], ["Ga", 0.4351, 0.2368, 0.8396], ["O", 0.7527, 0.1429, 0.7893], ["Ti", 0.5004, 0.1636, 0.6749], ["O", 0.8243, 0.6446, 0.9632], ["O", 0.6582, 0.5123, 0.7518], ["O", 0.1651, 0.3246, 0.6452], ["O", 0.6473, 0.7045, 0.8512], ["Ga", 0.2433, 0.3582, 0.7968], ["O", 0.1816, 0.0077, 0.914], ["O", 0.8569, 0.6852, 0.6464], ["Ga", 0.6857, 0.828, 0.9254], ["Ga", 0.8179, 0.8415, 0.6723], ["Ga", 0.4793, 0.6737, 0.8339], ["O", 0.6932, 0.2013, 0.6923], ["O", 0.015, 0.1771, 0.9078], ["Ti", 0.8268, 0.6124, 0.771], ["O", 0.5032, 0.0312, 0.645], ["O", 0.3498, 0.1684, 0.9629], ["O", 0.1055, 0.6432, 0.6908], ["O", 0.3428, 0.1754, 0.6453], ["O", 0.9751, 0.838, 0.6968], ["O", 0.9076, 0.9907, 0.8092], ["O", 0.9998, 0.5147, 0.9643], ["O", 0.0654, 0.9767, 0.8594], ["O", 0.5894, 0.2854, 0.8157], ["Ga", 0.0138, 0.994, 0.8983], ["O", 0.6813, 0.3303, 0.6451], ["Ga", 0.0027, 0.8918, 0.738], ["O", 0.3829, 0.0689, 0.8583], ["O", 0.6627, 0.8126, 0.6446], ["Ga", 0.1773, 0.7918, 0.7848], ["Ga", 0.3444, 0.5283, 0.9403], ["O", 0.166, 0.2023, 0.6948], ["Ga", 0.2074, 0.9182, 0.8546], ["O", 0.538, 0.1861, 0.7575], ["Ga", 0.0043, 0.1723, 0.9488], ["Ga", 0.4959, 0.664, 0.6696], ["Ga", 0.9012, 0.1162, 0.7794], ["Ga", 0.1619, 0.5187, 0.6726], ["O", 0.8133, 0.7854, 0.7518], ["O", 0.1718, 0.919, 0.8117], ["O", 0.3604, 0.8709, 0.7667], ["Ga", 0.3324, 0.3234, 0.6698], ["O", 0.258, 0.2158, 0.8169], ["O", 0.3046, 0.8249, 0.9153], ["O", 0.0296, 0.4499, 0.8646], ["O", 0.8251, 0.3096, 0.9162], ["O", 0.7884, 0.5415, 0.8622], ["Ti", 0.8332, 0.3136, 0.6664], ["Ga", 0.0386, 0.466, 0.7772], ["Ga", 0.0919, 0.0348, 0.8199], ["O", 0.4953, 0.6658, 0.9129], ["O", 0.0011, 0.0129, 0.9634], ["Ga", 0.9994, 0.1624, 0.6727], ["O", 0.5098, 0.0161, 0.9625], ["O", 0.4359, 0.0156, 0.703], ["Ga", 0.1899, 0.5966, 0.8429], ["O", 0.3078, 0.5165, 0.8219], ["O", 0.4587, 0.2888, 0.693], ["O", 0.3159, 0.6558, 0.9641], ["O", 0.9981, 0.3383, 0.6866], ["O", 0.6497, 0.4725, 0.9163], ["Ga", 0.007, 0.3537, 0.9013], ["O", 0.1281, 0.726, 0.859], ["Ga", 0.8301, 0.5021, 0.94], ["O", 0.4665, 0.4699, 0.9615], ["O", 0.0042, 0.077, 0.7509], ["O", 0.8134, 0.6743, 0.8066], ["Ga", 0.5151, 0.3222, 0.9412]]}, "definitions": "The barrier for holes is the channel's valence edge less the insulator's, and that for electrons is the insulator's conduction edge less the channel's. By our own rule, the glass's valence edge passes over one filled level for every 20 anions, which in oxides usually puts it 0.2 to 0.7 eV under the highest, and with nitrogen can put it further. Its conduction edge passes over up to as many empty levels that are spread over fewer than ten atoms.", "run_times": ["r²SCAN and HSE06 on the channel's crystal (8 atoms): 8 s on 16 vCPUs (Intel Xeon).", "melt, quench and vibrations of the glass with PET-MAD, 6 runs (117 atoms): 940 to 2,335 s each on 4 vCPUs (AMD EPYC, Intel Xeon).", "r²SCAN relaxation of the glass in the DFT code, 6 runs (117 atoms): 275 to 607 s each on 16 vCPUs (Intel Xeon).", "levels of the glass in the DFT code, once with HSE06 and twice with dielectric-dependent PBE0, 6 runs (117 atoms): 354 to 518 s each on 16 vCPUs (AMD EPYC, Intel Xeon).", "melt and quench of the insulator on the channel with PET-MAD, 10 runs (284 atoms): 1,188 to 1,996 s each on 16 vCPUs (AMD EPYC).", "r²SCAN relaxation of the stack in the DFT code, 10 runs (380 atoms): 210 to 514 s each on 16 vCPUs (Intel Xeon)."]}